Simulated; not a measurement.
{"formula": "Ca2Bi2O5", "space_group": "P2_1/c", "property": "Seebeck coefficient against doping and temperature", "of": {"carriers": "electrons"}, "method": {"name": "Boltzmann equation at a constant relaxation time, on r²SCAN's bands with spin–orbit coupling", "program": "The DFT code and BoltzTraP2 26.3.1", "known_error": "In our only tests with gaps over 1 eV in r²SCAN, on three oxides and TiCoSb, whose gaps reach 2.2 eV, it fell short of all 14 measured coefficients, typically by a third."}, "notes": ["BoltzTraP2 interpolated the bands from 165 k-points that symmetry leaves distinct, and misses further points near the edges by about 1 meV.", "Each mass is that of one parabolic band with as many electrons and the same conductivity or Seebeck coefficient.", "While one sign of carrier conducts, the coefficient depends on how the relaxation time changes with energy, and not on its length. The second set of values has scattering in proportion to the density of states, which in doped crystals missed measurements by more, nearly always falling short, and sometimes had the wrong sign.", "The highest power factor is sought among the dopings of 10¹⁷ to 10²¹ per cm³ that give the coefficient the carriers' own sign, and leave the Fermi level within 0.5 eV of the gap.", "Doping only moves the Fermi level in the static crystal's bands, which is crude at 10²¹ per cm³. Phonon drag and polarons are left out, and whether the crystal can be so doped or so heated isn't calculated.", "The remaining notes are on the crystal's structure and ground state.", "With spin–orbit coupling a gap in r²SCAN is usually too narrow, so it needn't be nearer the real one than the gap without."], "caution": "Some of these results are doubtful; see the notes after them.", "structure": {"cell": {"a": 7.034, "b": 6.665, "c": 6.243, "beta": 104.15}, "sites": [["Ca", "4e", 0.3892, 0.0811, 0.2093], ["Bi", "4e", 0.1235, 0.6187, 0.2297], ["O", "2a", 0, 0, 0], ["O", "4e", 0.3104, 0.6779, 0.9396], ["O", "4e", 0.3339, 0.1041, 0.8197]], "relaxed_in": "r²SCAN", "starting_structure": "a guess, made by putting other elements into another crystal's structure, and relaxing or resizing it with learned potentials"}, "values": {"net_doping_per_cm3": [1e+18, 1e+19, 1e+20, 1e+21], "seebeck_coefficient_microvolt_per_K": {"300 K": [-588, -390, -197, -38], "600 K": [-653, -455, -258, -70], "900 K": [-686, -488, -290, -94]}, "seebeck_coefficient_with_scattering_by_density_of_states_microvolt_per_K": {"300 K": [-550, -354, -176, -31], "600 K": [-636, -438, -243, -57], "900 K": [-670, -472, -274, -77]}, "seebeck_coefficient_by_axis_microvolt_per_K": {"best conducting": {"300 K": [-590, -392, -198, -37], "600 K": [-654, -455, -257, -71], "900 K": [-687, -488, -290, -96]}, "second": {"300 K": [-582, -385, -193, -39], "600 K": [-652, -453, -256, -64], "900 K": [-682, -483, -285, -83]}, "third": {"300 K": [-570, -374, -194, -66], "600 K": [-681, -483, -290, -115], "900 K": [-732, -534, -337, -144]}}, "conductivity_over_relaxation_time_1e18_per_ohm_m_s": {"300 K": [0.026, 0.26, 2.5, 22], "600 K": [0.024, 0.24, 2.3, 20], "900 K": [0.022, 0.22, 2.2, 19]}, "conductivity_over_relaxation_time_by_axis_1e18_per_ohm_m_s": {"best conducting": {"300 K": [0.057, 0.57, 5.6, 48], "600 K": [0.053, 0.53, 5.2, 45], "900 K": [0.049, 0.49, 4.8, 42]}, "second": {"300 K": [0.019, 0.19, 1.8, 16], "600 K": [0.017, 0.17, 1.7, 15], "900 K": [0.016, 0.16, 1.5, 13]}, "third": {"300 K": [0.001, 0.0099, 0.088, 1.1], "600 K": [0.00097, 0.0097, 0.097, 1.2], "900 K": [0.0011, 0.011, 0.11, 1.3]}}, "fermi_level_above_the_conduction_band_bottom_eV": {"300 K": [-0.11, -0.05, 0.02, 0.19], "600 K": [-0.28, -0.16, -0.03, 0.18], "900 K": [-0.46, -0.28, -0.09, 0.17]}, "conductivity_mass_in_electron_masses": {"300 K": [1.1, 1.1, 1.1, 1.3], "600 K": [1.2, 1.2, 1.2, 1.4], "900 K": [1.3, 1.3, 1.3, 1.5]}, "seebeck_mass_in_electron_masses": {"300 K": [2.1, 2.1, 2.0, 1.3], "600 K": [1.7, 1.7, 1.7, 1.2], "900 K": [1.5, 1.5, 1.4, 1.1]}, "highest_power_factor_over_relaxation_time_1e10_W_per_m_K2_s": {"300 K": 10, "600 K": 19, "900 K": 24}, "doping_at_that_power_factor_per_cm3": {"300 K": 2e+20, "600 K": 3e+20, "900 K": 4e+20}, "seebeck_coefficient_at_that_power_factor_microvolt_per_K": {"300 K": -163, "600 K": -173, "900 K": -181}, "gap_of_these_bands_eV": 2.2}, "ground_state": {"method": "r²SCAN", "program": "dft", "energy_above_hull_meV_per_atom": 51, "magnetic_order": "none"}, "notes_on_the_results": {"notes": ["The bands have a gap of 2.20 eV, against a gap of 2.35 eV without spin–orbit coupling.", "Within 0.3 eV of their bottom, the conduction bands have minima at Γ (one valley).", "The values without an axis are for grains of all orientations side by side. In so low a symmetry the axes are the conductivity's principal ones, which are found anew at each doping and temperature. It can conduct under 5% as well along the third as it does at best, so the coefficient there is of little use.", "The remaining notes are on the crystal's structure and ground state.", "Another structure of this formula, one from the Materials Project in space group P-1, lies 44 meV per atom below the crystal.", "Without spin–orbit coupling, a wide gap in r²SCAN of an oxide of Bi is typically within about 10% of the measured edge of absorption."]}, "run_times": {"this_property": ["r²SCAN+SOC single point with band energies, 3 runs (18 atoms, 36 k-points): from 24 s (bands at 30 k-points) to 1.7 min (bands at 115 k-points) on 16 vCPUs (Intel Xeon), summing to 2.9 min.", "BoltzTraP2, band interpolation and Boltzmann transport (18 atoms, 7 bands, 165 irreducible k-points): 5 s on 4 vCPUs (AMD EPYC).", "BoltzTraP2, band interpolation and search for valleys (18 atoms, 7 bands, 165 irreducible k-points): 3 s on 4 vCPUs (AMD EPYC).", "Together these used 46 vCPU-minutes."]}}